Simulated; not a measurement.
{"material": "amorphous Si₀.₉Hf₀.₁O₂ on monolayer WS₂", "family": "amorphous insulators on monolayer channels", "design": {"channel": "WS2", "host": "Si", "guest": "Hf", "share": 0.1, "nitrogen": 0}, "what": "one periodic stack of amorphous Si₀.₉Hf₀.₁O₂ and monolayer WS₂, with two interfaces", "formula": "Hf4W12H8O86S24Si37", "method": "A stack is periodic, with one perfect trigonal prismatic sheet of 12 formula units between the two faces of a film of the insulator. The film was melted and quenched alone by the learned potential PET-MAD, with every mass set to 25 u, and four hydrogens on each face, which extra anions balance (two H₂O in an oxide). Restraints kept it within 21 Å, the anions apart, and each hydrogen on an anion near its face. That potential, with D3's dispersion, laid the sheet on the film and set the stack's height. Then r²SCAN+rVV10 relaxed its atoms for up to about eight steps at Γ, and r²SCAN at one other k-point lined up the sheet and the film's middle by the potentials at their atoms. The insulator's edges are medians over 6 cells of the glass alone, which PET-MAD quenched and r²SCAN relaxed. They are from PBE0 with 1/ε∞ of exact exchange, in one snapshot of PET-MAD's zero-point and 300 K vibrations. The sheet is cut from the 2H crystal, as r²SCAN+rVV10 relaxes that. Its edges are the free sheet's in HSE06, each moved as spin–orbit coupling moves r²SCAN's. The code is our DFT code, but for the crystal, the spin–orbit shifts and the glass's ε∞, which are VASP's.", "check_against_measurements": {"summary": "This method failed its check, against 20 barriers for holes by photoemission on MoS₂ and WS₂ of one or more layers. A change of insulator was 1.31 eV off (root mean square), where 0.5 was allowed and predicting no change gives 1.28. The values were 1.0 eV off, and the worst, one each of TiO₂ and ZnO, 2.5 eV. Three changes of channel on silica were 0.95 eV off, against 0.57. Six conduction edges by internal photoemission were from 0.4 eV too low to 1.4 eV too high. These figures are from before hydrogen was tethered to the anions in the melt. The channel's gap, which the barrier for electrons subtracts, is unchecked, as are the density, the permittivity and the bonds.", "properties": {}}, "caveats": ["The barriers rest on the dipoles of the film's faces, which the potential and the assumed amount of hydrogen set, and the standard errors leave that out. The potential feels no long-range field, and nothing keeps a film unpolarised. So a stack's barriers are for the film's middle, between faces whose own can differ by 2 eV. An insulator that is grown on a sheet may meet it quite differently, and its screening of the sheet's gap isn't included.", "A stack has a gap if r²SCAN gives it over 0.3 eV at its one k-point. The others are averaged in, and the mean is unsound if they are the majority.", "By our own rule, a cell is partly crystallised if its cations' strongest Bragg peak is over half a perfect crystal's. Glassy ones have 0.15 to 0.4 of it, and some lie between.", "The hybrid's gaps of these glasses can miss those of real films by about 2 eV either way. Silica's is 9.9 eV against a measured 8.9 (Afanas'ev and Stesmans, 2000).", "The quick quench leaves defects in some films, such as molecules of water, or silicon with under four anions."], "against_photoemission": "This very pair wasn't compared. In the check's SiO₂ on monolayer WS₂, the barrier for holes is 0.97 eV above one group's measured value. In the check's SiO₂ on multilayer WS₂, the insulator's conduction edge over the channel's valence edge is 0.59 eV above one group's measured value, and the barrier for holes is 0.85 eV above one group's measured value. This design may miss by another amount.", "this_stack": {"electron_barrier_ev": 3.148, "hole_barrier_ev": 3.895, "r2scan_gap_at_one_k_point_ev": 0.009}, "mean_of_all_stacks": {"electron_barrier_ev": 2.865, "hole_barrier_ev": 4.177, "percent_with_a_gap": 87.5}, "partly_crystallised": false, "strongest_bragg_peak_of_the_cations": 0.238, "closest_pair_across_without_hydrogen": {"atoms": "S–O", "angstrom": 2.78}, "hydrogens_on_no_anion": 0, "oxygens_with_two_or_more_hydrogens": 2, "silicons_with_under_four_anions": 1, "quench_ps": 13.8, "structure_from_learned_potential": {"lattice_angstrom": [[10.97, 0.0, 0.0], [-5.485, 9.5, 0.0], [0.0, 0.0, 27.306]], "sites_fractional": [["W", 0.1573, 0.6736, 0.0441], ["S", 0.8229, 0.3401, 0.9876], ["S", 0.8247, 0.3414, 0.1011], ["W", 0.3225, 0.0063, 0.0448], ["S", 0.991, 0.6734, 0.9866], ["S", 0.9907, 0.6742, 0.1011], ["W", 0.1565, 0.1729, 0.0436], ["S", 0.8248, 0.8409, 0.9864], ["S", 0.8242, 0.8409, 0.1009], ["W", 0.3234, 0.5077, 0.0431], ["S", 0.9905, 0.1742, 0.9864], ["S", 0.9909, 0.1746, 0.1008], ["W", 0.4908, 0.8414, 0.044], ["S", 0.1564, 0.5074, 0.9863], ["S", 0.1575, 0.5068, 0.1008], ["W", 0.4903, 0.3407, 0.0443], ["S", 0.1584, 0.0066, 0.9867], ["S", 0.1565, 0.0079, 0.1015], ["W", 0.6583, 0.674, 0.0435], ["S", 0.3239, 0.3398, 0.9864], ["S", 0.3226, 0.3424, 0.0997], ["W", 0.8239, 0.0071, 0.0437], ["S", 0.491, 0.6751, 0.9864], ["S", 0.491, 0.674, 0.1001], ["W", 0.6566, 0.1738, 0.0445], ["S", 0.3239, 0.8406, 0.9876], ["S", 0.3239, 0.84, 0.1017], ["W", 0.8238, 0.5076, 0.044], ["S", 0.4883, 0.1721, 0.9885], ["S", 0.4899, 0.1743, 0.1019], ["W", 0.9909, 0.8409, 0.0438], ["S", 0.657, 0.5057, 0.9866], ["S", 0.6571, 0.5077, 0.1011], ["W", 0.9908, 0.3406, 0.0436], ["S", 0.6568, 0.0085, 0.9869], ["S", 0.6575, 0.0076, 0.1012], ["O", 0.2239, 0.9431, 0.676], ["Si", 0.214, 0.3361, 0.3321], ["Si", 0.4518, 0.2469, 0.5018], ["O", 0.9427, 0.8866, 0.3159], ["O", 0.652, 0.1958, 0.2945], ["Si", 0.3479, 0.9987, 0.3335], ["O", 0.747, 0.285, 0.789], ["O", 0.7962, 0.959, 0.5348], ["O", 0.7886, 0.6082, 0.2889], ["O", 0.364, 0.0729, 0.4868], ["Si", 0.7937, 0.2379, 0.3241], ["O", 0.8768, 0.5853, 0.7798], ["O", 0.1168, 0.0439, 0.2472], ["O", 0.5501, 0.2747, 0.4526], ["O", 0.0547, 0.1578, 0.6842], ["O", 0.8682, 0.3932, 0.3509], ["O", 0.6256, 0.3364, 0.6445], ["O", 0.0192, 0.0553, 0.5953], ["Si", 0.8096, 0.2589, 0.7392], ["O", 0.3263, 0.2342, 0.1957], ["O", 0.5068, 0.4204, 0.7559], ["O", 0.8107, 0.4919, 0.87], ["Si", 0.9933, 0.3647, 0.5659], ["O", 0.4105, 0.8944, 0.3261], ["Si", 0.01, 0.4422, 0.3161], ["O", 0.5863, 0.0506, 0.4393], ["Si", 0.195, 0.3094, 0.6837], ["O", 0.1777, 0.9284, 0.3253], ["O", 0.3482, 0.5256, 0.452], ["Si", 0.39, 0.4796, 0.5029], ["O", 0.5899, 0.5693, 0.4133], ["Si", 0.8502, 0.5645, 0.5316], ["Si", 0.55, 0.2602, 0.2894], ["O", 0.0524, 0.5357, 0.4449], ["O", 0.2746, 0.1829, 0.7717], ["O", 0.1166, 0.5722, 0.7751], ["Hf", 0.4808, 0.5038, 0.8135], ["O", 0.9144, 0.9707, 0.8003], ["O", 0.9876, 0.7144, 0.5371], ["O", 0.3001, 0.6598, 0.7063], ["O", 0.3404, 0.6501, 0.2917], ["Si", 0.3113, 0.9401, 0.6278], ["O", 0.5385, 0.5819, 0.2751], ["O", 0.0333, 0.687, 0.7029], ["O", 0.5605, 0.5734, 0.5076], ["O", 0.8342, 0.2757, 0.4451], ["Si", 0.9594, 0.3975, 0.4754], ["O", 0.0243, 0.9819, 0.4899], ["O", 0.7739, 0.7874, 0.4626], ["Hf", 0.1394, 0.9003, 0.5148], ["O", 0.048, 0.3478, 0.5095], ["O", 0.9863, 0.3888, 0.8934], ["Si", 0.9654, 0.0142, 0.6537], ["O", 0.9238, 0.2908, 0.2843], ["Si", 0.2197, 0.2007, 0.8248], ["O", 0.5823, 0.3695, 0.243], ["O", 0.1506, 0.0399, 0.8469], ["Si", 0.9841, 0.5654, 0.7446], ["O", 0.4803, 0.1822, 0.7205], ["O", 0.3293, 0.2862, 0.6847], ["O", 0.0909, 0.2327, 0.8207], ["O", 0.3974, 0.1215, 0.2922], ["O", 0.1401, 0.1655, 0.3354], ["Si", 0.9234, 0.1233, 0.8063], ["O", 0.8764, 0.2025, 0.5791], ["Si", 0.8634, 0.945, 0.4832], ["O", 0.2208, 0.3947, 0.6321], ["O", 0.0869, 0.891, 0.7637], ["Si", 0.4365, 0.5516, 0.4014], ["Si", 0.7532, 0.1168, 0.424], ["O", 0.6144, 0.2017, 0.8953], ["O", 0.5386, 0.8881, 0.69], ["O", 0.8318, 0.0377, 0.444], ["Si", 0.6257, 0.5016, 0.2843], ["Si", 0.3793, 0.5467, 0.2618], ["Si", 0.5704, 0.186, 0.6729], ["O", 0.8064, 0.9819, 0.6377], ["O", 0.0532, 0.5949, 0.2951], ["O", 0.4704, 0.0715, 0.6331], ["Hf", 0.971, 0.717, 0.3212], ["O", 0.3905, 0.0671, 0.3875], ["Si", 0.8668, 0.0489, 0.5835], ["Si", 0.0794, 0.8513, 0.7062], ["O", 0.3523, 0.3311, 0.852], ["Si", 0.1119, 0.6876, 0.4193], ["O", 0.9151, 0.4156, 0.7166], ["O", 0.678, 0.6127, 0.832], ["Si", 0.0221, 0.9143, 0.8139], ["O", 0.9651, 0.8827, 0.679], ["O", 0.8287, 0.1316, 0.849], ["O", 0.319, 0.7971, 0.6263], ["O", 0.3513, 0.3145, 0.4993], ["O", 0.2706, 0.3837, 0.2763], ["O", 0.7614, 0.1181, 0.3644], ["Si", 0.3717, 0.5048, 0.6064], ["O", 0.8922, 0.4353, 0.5262], ["Si", 0.4013, 0.2665, 0.7333], ["O", 0.3236, 0.5105, 0.55], ["O", 0.3573, 0.5498, 0.2034], ["Si", 0.8271, 0.6119, 0.8332], ["O", 0.3482, 0.4118, 0.3683], ["Si", 0.2451, 0.5562, 0.7522], ["O", 0.7469, 0.5263, 0.5775], ["O", 0.1837, 0.8119, 0.4584], ["O", 0.4485, 0.6547, 0.6321], ["Si", 0.4751, 0.1072, 0.4383], ["O", 0.1915, 0.3984, 0.7299], ["O", 0.7034, 0.1801, 0.694], ["Hf", 0.7979, 0.2998, 0.8594], ["Si", 0.6774, 0.621, 0.4645], ["O", 0.2405, 0.9538, 0.5775], ["Si", 0.3569, 0.7322, 0.3432], ["O", 0.9837, 0.6903, 0.3904], ["O", 0.4586, 0.6954, 0.3756], ["O", 0.4817, 0.4473, 0.6039], ["O", 0.2237, 0.698, 0.3776], ["O", 0.9478, 0.7743, 0.8471], ["O", 0.3404, 0.9776, 0.8975], ["O", 0.5371, 0.2811, 0.5518], ["O", 0.8878, 0.1715, 0.7545], ["Si", 0.0928, 0.0199, 0.3047], ["Si", 0.4116, 0.7587, 0.6645], ["O", 0.1235, 0.413, 0.3454], ["O", 0.7735, 0.5525, 0.4792], ["Si", 0.5957, 0.3985, 0.5961], ["O", 0.573, 0.3825, 0.3288], ["O", 0.3652, 0.585, 0.7926], ["H", 0.4277, 0.6204, 0.1823], ["H", 0.2041, 0.1174, 0.2315], ["H", 0.2982, 0.3045, 0.1934], ["H", 0.423, 0.2864, 0.2074], ["H", 0.4375, 0.0471, 0.8898], ["H", 0.0387, 0.3414, 0.8874], ["H", 0.281, 0.9974, 0.8767], ["H", 0.5798, 0.2659, 0.9002]]}, "structure_after_r2scan": {"lattice_angstrom": [[10.97, 0.0, 0.0], [-5.485, 9.5, 0.0], [0.0, 0.0, 27.306]], "sites_fractional": [["W", 0.0913, 0.6695, 0.0398], ["S", 0.7613, 0.3377, 0.9825], ["S", 0.7584, 0.3363, 0.0967], ["W", 0.259, 0.0025, 0.0388], ["S", 0.9257, 0.6701, 0.982], ["S", 0.9248, 0.6699, 0.0969], ["W", 0.0911, 0.1692, 0.039], ["S", 0.7596, 0.8369, 0.9816], ["S", 0.7583, 0.8356, 0.0964], ["W", 0.2582, 0.5028, 0.0386], ["S", 0.9247, 0.1698, 0.9823], ["S", 0.9254, 0.1693, 0.0968], ["W", 0.4258, 0.8383, 0.0385], ["S", 0.0913, 0.5039, 0.9823], ["S", 0.0934, 0.5036, 0.0972], ["W", 0.4253, 0.3366, 0.0387], ["S", 0.0918, 0.0029, 0.9815], ["S", 0.093, 0.0037, 0.0964], ["W", 0.5919, 0.6696, 0.0386], ["S", 0.2576, 0.3358, 0.9813], ["S", 0.2587, 0.3371, 0.0957], ["W", 0.7586, 0.0024, 0.0393], ["S", 0.4253, 0.6703, 0.9812], ["S", 0.4258, 0.671, 0.0954], ["W", 0.5919, 0.1698, 0.0387], ["S", 0.2569, 0.8351, 0.9821], ["S", 0.2596, 0.8372, 0.0967], ["W", 0.7592, 0.5032, 0.0393], ["S", 0.4252, 0.1693, 0.9812], ["S", 0.4256, 0.1697, 0.0958], ["W", 0.926, 0.8371, 0.0392], ["S", 0.5925, 0.5029, 0.9813], ["S", 0.5912, 0.5028, 0.0962], ["W", 0.9272, 0.3379, 0.0397], ["S", 0.593, 0.0037, 0.9815], ["S", 0.5917, 0.0035, 0.0963], ["O", 0.2442, 0.9308, 0.6764], ["Si", 0.2272, 0.3496, 0.3358], ["Si", 0.4822, 0.2681, 0.5002], ["O", 0.9561, 0.9006, 0.3216], ["O", 0.6629, 0.212, 0.3017], ["Si", 0.3621, 0.0109, 0.3344], ["O", 0.7606, 0.2676, 0.7867], ["O", 0.822, 0.9579, 0.5349], ["O", 0.8012, 0.6213, 0.2955], ["O", 0.385, 0.0928, 0.4874], ["Si", 0.8086, 0.2575, 0.3288], ["O", 0.8866, 0.5705, 0.7771], ["O", 0.1273, 0.0598, 0.2516], ["O", 0.5736, 0.2886, 0.4499], ["O", 0.077, 0.1403, 0.684], ["O", 0.8851, 0.413, 0.3556], ["O", 0.6469, 0.3326, 0.6432], ["O", 0.0431, 0.0292, 0.596], ["Si", 0.8265, 0.2435, 0.7375], ["O", 0.3394, 0.2529, 0.1949], ["O", 0.5231, 0.4102, 0.7584], ["O", 0.8283, 0.4723, 0.8666], ["Si", 0.0455, 0.3635, 0.5746], ["O", 0.4236, 0.9064, 0.3253], ["Si", 0.0241, 0.46, 0.3193], ["O", 0.6071, 0.0646, 0.442], ["Si", 0.2097, 0.2967, 0.6829], ["O", 0.1914, 0.9412, 0.3276], ["O", 0.3659, 0.5483, 0.4555], ["Si", 0.4194, 0.5087, 0.5051], ["O", 0.6029, 0.5864, 0.4152], ["Si", 0.863, 0.5815, 0.5324], ["Si", 0.5614, 0.2759, 0.2935], ["O", 0.0784, 0.5465, 0.4475], ["O", 0.2903, 0.1708, 0.7705], ["O", 0.1233, 0.5504, 0.7774], ["Hf", 0.4964, 0.4892, 0.8167], ["O", 0.9346, 0.9552, 0.7979], ["O", 0.9915, 0.7392, 0.5365], ["O", 0.323, 0.6653, 0.7151], ["O", 0.3505, 0.6604, 0.2931], ["Si", 0.3346, 0.9296, 0.6289], ["O", 0.5522, 0.597, 0.278], ["O", 0.0564, 0.6714, 0.7029], ["O", 0.5873, 0.6189, 0.5088], ["O", 0.8571, 0.2921, 0.4515], ["Si", 0.9807, 0.4173, 0.4824], ["O", 0.0561, 0.0083, 0.4887], ["O", 0.8093, 0.8076, 0.4572], ["Hf", 0.1591, 0.915, 0.5175], ["O", 0.0716, 0.3645, 0.5144], ["O", 0.9828, 0.3523, 0.8961], ["Si", 0.9867, 0.9938, 0.6549], ["O", 0.9342, 0.3102, 0.2873], ["Si", 0.2356, 0.1838, 0.8245], ["O", 0.5999, 0.3861, 0.2471], ["O", 0.1683, 0.0236, 0.8465], ["Si", 0.997, 0.5485, 0.7444], ["O", 0.5002, 0.1781, 0.7191], ["O", 0.3512, 0.2863, 0.6849], ["O", 0.1069, 0.2163, 0.8198], ["O", 0.4095, 0.1358, 0.2941], ["O", 0.1537, 0.1791, 0.3402], ["Si", 0.9399, 0.1067, 0.8041], ["O", 0.9303, 0.1996, 0.5841], ["Si", 0.8927, 0.961, 0.4818], ["O", 0.2281, 0.3728, 0.6285], ["O", 0.1108, 0.8751, 0.7644], ["Si", 0.4494, 0.5686, 0.4041], ["Si", 0.7762, 0.1366, 0.4284], ["O", 0.6125, 0.1755, 0.8901], ["O", 0.5684, 0.8747, 0.6939], ["O", 0.8553, 0.0565, 0.4467], ["Si", 0.6385, 0.5166, 0.2885], ["Si", 0.3918, 0.557, 0.2642], ["Si", 0.5911, 0.1821, 0.6718], ["O", 0.8309, 0.9677, 0.6377], ["O", 0.0677, 0.6132, 0.2987], ["O", 0.4915, 0.0649, 0.6328], ["Hf", 0.9842, 0.7306, 0.3274], ["O", 0.4078, 0.0757, 0.3887], ["Si", 0.8975, 0.0375, 0.5845], ["Si", 0.1012, 0.8349, 0.7071], ["O", 0.3688, 0.3114, 0.8527], ["Si", 0.1302, 0.6988, 0.4235], ["O", 0.9308, 0.4008, 0.7151], ["O", 0.695, 0.5992, 0.8337], ["Si", 0.0407, 0.8981, 0.8134], ["O", 0.9826, 0.8627, 0.6813], ["O", 0.8393, 0.1116, 0.8452], ["O", 0.3481, 0.7894, 0.6303], ["O", 0.393, 0.3478, 0.4995], ["O", 0.2871, 0.3946, 0.2803], ["O", 0.7845, 0.1399, 0.3687], ["Si", 0.3861, 0.4944, 0.609], ["O", 0.9124, 0.4644, 0.5266], ["Si", 0.4194, 0.2595, 0.7335], ["O", 0.3472, 0.5236, 0.554], ["O", 0.3682, 0.5546, 0.2059], ["Si", 0.8425, 0.5956, 0.832], ["O", 0.3589, 0.4259, 0.3729], ["Si", 0.2569, 0.5423, 0.7552], ["O", 0.7629, 0.5408, 0.58], ["O", 0.2029, 0.8235, 0.4627], ["O", 0.4562, 0.6292, 0.6428], ["Si", 0.4945, 0.1191, 0.4391], ["O", 0.2039, 0.3926, 0.726], ["O", 0.7207, 0.1684, 0.6917], ["Hf", 0.8011, 0.2747, 0.8576], ["Si", 0.6978, 0.6454, 0.4646], ["O", 0.2651, 0.9405, 0.5781], ["Si", 0.3695, 0.7457, 0.3441], ["O", 0.9996, 0.702, 0.3962], ["O", 0.472, 0.7105, 0.3767], ["O", 0.4942, 0.4369, 0.603], ["O", 0.2394, 0.7158, 0.3795], ["O", 0.9658, 0.757, 0.8462], ["O", 0.3666, 0.928, 0.887], ["O", 0.5692, 0.2926, 0.5494], ["O", 0.9068, 0.1576, 0.752], ["Si", 0.1052, 0.0337, 0.3092], ["Si", 0.432, 0.7478, 0.6709], ["O", 0.1375, 0.4285, 0.3473], ["O", 0.7772, 0.5626, 0.4813], ["Si", 0.6186, 0.4013, 0.5962], ["O", 0.5794, 0.3967, 0.3328], ["O", 0.371, 0.5589, 0.796], ["H", 0.417, 0.6345, 0.1847], ["H", 0.2112, 0.1347, 0.2353], ["H", 0.3173, 0.3273, 0.1912], ["H", 0.4351, 0.3, 0.2072], ["H", 0.4591, 0.0126, 0.8833], ["H", 0.0407, 0.3116, 0.8888], ["H", 0.3008, 0.9534, 0.8736], ["H", 0.5669, 0.2297, 0.8964]]}, "definitions": "The barrier for holes is the channel's valence edge less the insulator's, and that for electrons is the insulator's conduction edge less the channel's. By our own rule, the glass's valence edge passes over one filled level for every 20 anions, which in oxides usually puts it 0.2 to 0.7 eV under the highest, and with nitrogen can put it further. Its conduction edge passes over up to as many empty levels that are spread over fewer than ten atoms.", "run_times": ["r²SCAN and HSE06 on the channel in our DFT code, 2 runs (3 to 12 atoms): 22 to 28 s each on 16 vCPUs (AMD EPYC, Intel Xeon).", "melt, quench and vibrations of the glass with PET-MAD, 6 runs (114 atoms): 2,569 to 2,647 s each on 4 vCPUs (AMD EPYC).", "r²SCAN relaxation of the glass in our DFT code, 6 runs (114 atoms): 123 to 323 s each on 16 vCPUs (AMD EPYC, Intel Xeon).", "levels of the glass in our DFT code, once with HSE06 and twice with dielectric-dependent PBE0, 6 runs (114 atoms): 223 to 369 s each on 16 vCPUs (AMD EPYC, Intel Xeon).", "melt and quench of the film with PET-MAD, 16 runs (135 atoms): 1,842 to 2,416 s each on 4 vCPUs (AMD EPYC).", "relaxation of the sheet on the film with PET-MAD and D3, 16 runs (171 atoms): 439 to 982 s each on 4 vCPUs (AMD EPYC).", "r²SCAN+rVV10 relaxation of the stack in our DFT code, 16 runs (171 atoms): 60 to 138 s each on 16 vCPUs (AMD EPYC, Intel Xeon)."]}